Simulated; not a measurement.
{"formula": "AgNpO2(SeO3)", "space_group": "P2_1/c", "property": "altermagnetism and spin splitting", "method": {"name": "r²SCAN+U (U = 1 eV on Np)", "program": "dft", "known_error": "Its classing of a given order agreed with a second analysis for all 137 antiferromagnets in our tests, so it is as sure as the calculated order and structure."}, "notes": ["These values belong to the calculated collinear order, which may well not be the real one, and another order would have others.", "The values leave out spin–orbit coupling.", "The remaining notes are on the crystal's structure and ground state.", "A real form can lie above another if it is made at high pressure or temperature. DFT can also misrank two forms, as r²SCAN puts rutile above anatase, and hcp Co above bcc.", "The moments on neptunium are the spins alone, without the orbital moment, which opposes the spin and is usually as large or larger. The real moments on neptunium, and their order, may be quite different, or they may vanish.", "With spin–orbit coupling a gap in r²SCAN+U is usually too narrow, so it needn't be nearer the real one than the gap without.", "r²SCAN+U can choose the wrong magnetic order, or give one to a crystal that really has none."], "caution": "Some of these results are doubtful; see the notes after them.", "values": {"is_altermagnet": false, "largest_spin_moment_within_a_sphere_μB": 1.61, "best_other_order_less_best_altermagnet_meV_per_magnetic_atom": -0.1}, "structure": {"cell": {"a": 4.321, "b": 9.638, "c": 11.871, "beta": 105.08}, "sites": [["Ag", "4e", 0.1066, 0.1064, 0.4091], ["Np", "4e", 0.4935, 0.1595, 0.7417], ["Se", "4e", 0.1717, 0.5842, 0.3896], ["O", "4e", 0.0175, 0.0423, 0.7892], ["O", "4e", 0.0355, 0.7307, 0.312], ["O", "4e", 0.3857, 0.0657, 0.6003], ["O", "4e", 0.4006, 0.7524, 0.617], ["O", "4e", 0.4621, 0.0861, 0.1389]], "relaxed_in": "r²SCAN+U (U = 1 eV on Np)", "starting_structure": "a measured one from the Crystallography Open Database"}, "ground_state": {"method": "r²SCAN+U", "program": "dft", "energy_above_hull_meV_per_atom": 14, "magnetic_order": "antiferromagnetic", "kind_of_order_is_decided_in_this_method": false}, "notes_on_the_results": {"notes": ["In the calculated order, spins are parallel out to 4.82 Å, and opposed in all of the Np–Np pairs at 6.19 Å and in none at 6.48 Å. The real crystal's pattern can be another.", "It isn't an altermagnet, since an inversion takes one spin's atoms to the other's, which makes the two spins' bands the same at every k-point. Of the orders that were searched, the best altermagnet lies within 0.5 meV per Np of it, which is too close to rank. That compares the best order of each sort on the structure and k-points of the search's rougher runs, and so leaves out what each gains by relaxing.", "The remaining notes are on the crystal's structure and ground state.", "The crystal lies 14 meV per atom above another structure of this formula, a measured one (COD 4313777) in space group P-1.", "The magnetic order is undecided, since the lowest states are too close to rank with confidence.", "The ground state's band edges weren't searched for again with spin–orbit coupling, so its gap with that may be too wide."]}}